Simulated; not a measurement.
{"formula": "Cu2MgGeTe4", "space_group": "I-42m", "property": "point defect", "of": {"defect": "F on Te's site"}, "method": {"name": "HSE06 supercell at one k-point, with the atoms held where r²SCAN+rVV10 left them after a search in PBEsol, and corrected for its size", "program": "VASP 6.6.1, with our DFT code for the band gap and the permittivities, our DFT code for the step to the valence-band top, and pydefect 0.10.1 for the correction", "known_error": "Twenty donors' levels were 0.13 eV from measured ones on average, but the eight deeper than 0.1 eV were 0.3 off and the worst 1.2. Any check of this hybrid's levels against measurement, here or in the notes, used r²SCAN's step from the supercell's highest filled level to the valence-band top. None was repeated with the hybrid's own step, which is used here. That step is calculated in our DFT code, and is taken to be the same in VASP."}, "notes": ["Charges from +1 to −1 were calculated, in a supercell of 48 atoms whose images lie 11.4 Å apart. There, at one mean-value k-point, away from Γ, VASP relaxed eleven defect structures with PBEsol, and then, with r²SCAN+rVV10, the best at each charge that the defect held. A relaxation stops, often at its first step in the second functional, once it is predicted to gain under 4 meV more in the first or 8 meV in the second, and that gain is counted. One that runs out of steps may have up to 50 meV left. The size correction (after Kumagai and Oba) uses a static permittivity of 11.1 to 12.3 by axis, from our DFT code's perturbation theory with r²SCAN. That functional gives this crystal a direct gap of only 0.43 eV, so the permittivity is a rough one, from a coarse k-mesh that avoids the points of high symmetry.", "Only the nearest neighbours are listed, so longer bonds may be left out.", "The remaining notes are on the crystal's structure and ground state.", "The ground state's two gaps alone don't show whether spin–orbit coupling has inverted the bands.", "r²SCAN+rVV10 puts Cu's and Ag's filled d levels too high, so such a compound's gap is typically 0.6 to 1.1 eV too narrow, and can close.", "With spin–orbit coupling a gap in r²SCAN+rVV10 is usually too narrow, unless the bands are inverted, so it needn't be nearer the real one than the gap without."], "structure": {"cell": {"a": 6.142, "c": 11.887}, "sites": [["Cu", "4d", 0, 0.5, 0.25], ["Mg", "2a", 0, 0, 0], ["Ge", "2b", 0, 0, 0.5], ["Te", "8i", 0.2379, 0.2379, 0.3636]], "relaxed_in": "r²SCAN+rVV10", "starting_structure": "a calculated one from the Alexandria database"}, "values": {"host_band_gap_eV": 0.88, "stable_charges": [1, -1], "transition_levels": [{"charges": "+1/-1", "above_valence_band_eV": 0.29, "below_conduction_band_eV": 0.59}]}, "ground_state": {"method": "r²SCAN+rVV10", "program": "our DFT code", "energy_above_hull_meV_per_atom": 31, "magnetic_order": "none"}, "notes_on_the_results": {"notes": ["VASP then ran HSE06 on three of the defect's structures and on the perfect cell, with the atoms held. Those are the states that were stable in r²SCAN or might become so, and the hybrid hasn't tested any other charge. The valence-band top is the perfect cell's highest level, moved by HSE06's own step from its k-point to the true top, and the gap of 0.9 eV is HSE06's by our DFT code. These values leave out spin–orbit coupling, which narrows the ground state's gap by 0.15 eV. The step from the perfect cell's highest filled level to the valence-band top is 0.20 eV, by two HSE06 runs in our DFT code on r²SCAN+rVV10's structures: the perfect supercell at its one k-point, and the crystal's own cell on a k-mesh. Having only one k-point shifts that level, usually downwards through the exact exchange, and counting the step from it cancels that error.", "As the Fermi level rises through the gap, the defect's charge goes from +1 to −1. (+1/−1) lies 0.29 eV above the valence-band top and 0.59 eV below the conduction-band bottom. It takes more than one electron at once (negative U), and there the charge 0 lies 0.18 eV higher.", "Counting from the valence-band top, the study from r²SCAN+rVV10's energies, in the same gap, has (+1/−1) at 0.25 eV.", "At a charge of +1, it has 1 Mg at 1.95 Å and 1 Ge at 1.99 Å, where Te had 2 Cu at 2.56 Å, 1 Ge at 2.63 Å and 1 Mg at 2.79 Å (of which 2 Cu are now 3.89 to 4.02 Å away), and lies 1.1 Å off the site. At a charge of −1, it has 1 Mg at 1.83 Å and 1 Cu at 2.16 Å, where Te had 2 Cu at 2.56 Å, 1 Ge at 2.63 Å and 1 Mg at 2.79 Å (of which 1 Cu is now 3.72 Å away and 1 Ge is now 3.03 Å away), and lies 1.1 Å off the site."]}, "run_times": {"this_property": ["Our DFT code, r²SCAN single point, 2 runs (8 atoms): 12 s (75 k-points) and 17 s (200 k-points) on 4 vCPUs (Intel Xeon 6975P-C).", "Our DFT code, r²SCAN single point with band energies, 3 runs (8 atoms): from 18 s (75 k-points, bands at 4 k-points) to 72 s (5×5×5 k-mesh, bands at 70 k-points) on 4 vCPUs, summing to 1.9 min.", "Our DFT code, HSE06 single point with band energies (8 atoms, 75 k-points, bands at 2 k-points): 58 s on 16 vCPUs (AMD EPYC).", "Our DFT code, HSE06 single point (8 atoms, 75 k-points): 30 s on 16 vCPUs (AMD EPYC).", "Our DFT code, r²SCAN DFPT permittivity and Born charges with their ground state (8 atoms, 32 k-points): 7.1 min on 4 vCPUs (Intel Xeon 6975P-C).", "Our DFT code, r²SCAN DFPT Γ-point phonons with their ground state (8 atoms, 32 k-points): 16 min on 4 vCPUs (AMD EPYC 9R45).", "pydefect, finite-size charge corrections, 12 runs: 2 to 3 s each on 4 vCPUs (AMD EPYC), summing to 30 s.", "Our DFT code, HSE06 single point of the perfect supercell for the step to the valence-band top (48 atoms, 1 k-point): 40 s on 16 vCPUs (Intel Xeon).", "Our DFT code, HSE06 single point with band edges for the step to the valence-band top (8 atoms, 125 k-points): 2.6 min on 16 vCPUs (Intel Xeon).", "Its runs, timed or not, include those on the perfect crystal, and the semilocal search for the defect's structures."]}}